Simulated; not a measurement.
{"formula": "Mn3Ga", "space_group": "P6_3/mmc", "property": "dilute substitutional solute", "of": {"solute": "Si"}, "method": {"name": "r²SCAN supercell, relaxed in a fixed cell and corrected for its strain", "program": "dft", "known_error": "In pure non-magnetic metals, plain r²SCAN missed 22 measured heats of solution by 0.13 eV on average and up to 0.5, 32 changes of volume by 0.6 Å³ and up to 3.8, with transition metals' the worst, and 18 bindings with a vacancy by 0.07 eV and up to 0.2, and all three heats at saturation were 0.3 to 0.7 eV too high; no compound was checked; no magnet was checked in this functional."}, "notes": ["One atom of Si took the place of one of Ga or Mn in a ferrimagnetic supercell of 48 atoms that repeats every 9.3 Å, and the atoms were relaxed in the fixed cell. Each of three unlike sites was calculated.", "The remaining notes are on the crystal's structure and ground state.", "A real form can lie above another if it is made at high pressure or temperature. DFT can also misrank two forms, as r²SCAN puts rutile above anatase, and hcp Co above bcc.", "r²SCAN can give a metal moments that are too large, or that the real one lacks, and can choose the wrong order.", "r²SCAN's large moments on Mn made several metals' volumes over 5% too large in our tests."], "caution": "The crystal's structure or ground state is in some doubt; see the notes after the results.", "structure": {"cell": {"a": 5.526, "c": 4.393}, "sites": [["Mn", "6h", 0.8334, 0.6668, 0.25], ["Ga", "2c", "1/3", "2/3", 0.25]], "relaxed_in": "r²SCAN", "starting_structure": "a calculated one from the Materials Project"}, "values": {"replaces": "Ga", "heat_of_solution_from_its_element_eV": -0.58, "chemical_potential_of_the_replaced_atom_for_that_heat_from_its_element_eV": -0.61, "heat_of_solution_at_saturation_eV": 0.55, "change_of_volume_Å3_per_solute_atom": -4.6}, "ground_state": {"method": "r²SCAN", "program": "dft", "energy_above_hull_meV_per_atom": 19, "magnetic_order": "ferrimagnetic"}, "notes_on_the_results": {"notes": ["Its heat of solution on Ga is −0.58 eV, counted from Si (space group Fd-3m), so dissolving it gives off heat. That is for the growth of the host that favours the solute most, with a chemical potential, counted from the element at 0 K, of −0.61 eV for Ga, in equilibrium with elemental Mn. The heat would be 0.22 eV on Mn and 0.29 eV on Mn, in the growth that favours each. So those differences needn't be site preferences. The Si prefers the site of Ga to that of Mn by 0.89 eV where the host is grown poorest in Ga, and the site of Ga to that of Mn by 0.55 eV where it is poorest in Mn. At saturation the heat on Ga is 0.55 eV, with chemical potentials, counted from the elements at 0 K, of −0.92 eV for Si and −0.40 eV for Ga, in equilibrium with solid Mn₃Si from our own calculations. That heat depends on how stable solid Mn₃Si really is, for which only a predicted structure was used. The higher the heat at saturation, the less dissolves.", "With the Si on Ga, relaxing moves the nearest atoms: 12 Mn by 0.03 Å inwards on average. The Si stays on the site, and as nearest neighbours has 12 Mn at 2.66 to 2.78 Å. By the cell's stress and the host's bulk modulus, each atom of Si would shrink the crystal by 4.6 Å³, or 32% of a mean atom's volume. The Si has next to no moment. It changes the crystal's net moment by −0.20 μB.", "On Mn the Si would change the volume by −5.5 Å³, has a moment of 0.17 μB against the host's, and has 8 Mn at 2.62 to 2.68 Å and 4 Ga at 2.89 Å. On Mn it would change the volume by −4.4 Å³, has next to no moment, and has 8 Mn at 2.63 to 2.74 Å and 4 Ga at 2.77 to 2.86 Å.", "No site between the atoms was calculated. Each cell was relaxed again after the Si had been pushed 0.3 Å off its place, so that no symmetry could hold it. That gained no more than 0.02 eV. A lower form may still have been missed. Zero-point motion and the entropy of vibrations are left out.", "The remaining notes are on the crystal's structure and ground state.", "The crystal lies 19 meV per atom above another structure of this formula, one from the Materials Project in space group I4/mmm.", "A non-collinear magnetic order, of which none was calculated, is likely to be lower.", "In its magnetic order, a distortion strains the crystal by up to 2.4% and shifts atoms by up to 0.09 Å, which is averaged out in the structure that is given."]}, "run_times": {"this_property": ["Choice of a supercell: 2 s on 16 vCPUs (AMD EPYC).", "r²SCAN single point (8 atoms, 1,152 k-points, spin-polarised): 47 s on 4 vCPUs (AMD EPYC 9R45).", "r²SCAN single point, 5 runs (spin-polarised): from 21 s (8 atoms, 1,152 k-points) to 6.5 min (48 atoms, 192 k-points) on 16 vCPUs (AMD EPYC), summing to 15 min.", "r²SCAN relaxation in a fixed cell, 9 runs (48 atoms, 3×3×3 k-mesh, spin-polarised): from 89 s to 2.7 min (both of those: 5 steps) on 16 vCPUs (AMD EPYC), summing to 19 min.", "Together these used 9.2 vCPU-hours.", "Its runs, timed or not, include those on the perfect crystal, but not any shared ones behind its elements' energies and its competing phases."]}}